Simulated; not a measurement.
{"formula": "MgGeN2", "space_group": "Pna2_1", "property": "piezoelectric response", "method": {"name": "r²SCAN, from the Berry phases and stresses of strained cells, the Born charges and the vibrations at Γ, at 0 K", "program": "dft", "known_error": "In our tests of r²SCAN on three crystals like wurtzite, d₃₃ was 2 to 20% from the measured one, and a soft crystal's coefficients, or those whose electrons' and atoms' parts largely cancel, can be much further off."}, "notes": ["The coefficients are the independent ones of one domain, in Voigt's notation, with x along a and y in the plane of a and b. e is for a held strain, and d for a free crystal.", "The remaining notes are on the crystal's structure and ground state.", "The gap in r²SCAN is typically 20 to 30% too narrow, by our tests."], "values": {"largest_longitudinal_e_C_per_m2": 1.25, "largest_longitudinal_d_pC_per_N": 6.1, "largest_shear_d_pC_per_N": 8.2, "size_of_hydrostatic_d_pC_per_N": 0.6, "largest_longitudinal_g_mV_m_per_N": 64.5, "largest_thickness_coupling_k2_percent": 6.1, "largest_shear_thickness_coupling_k2_percent": 7.8, "largest_clamped_film_e31f_C_per_m2": 1.09, "largest_harvesting_figure_GPa": 13.4, "e_C_per_m2": {"e15": -0.42, "e24": -0.31, "e31": -0.5, "e32": -0.66, "e33": 1.25}, "d_pC_per_N": {"d15": -5.3, "d24": -3.1, "d31": -1.7, "d32": -3.8, "d33": 6.1}, "elastic_constants_GPa": {"C11": 285, "C12": 128, "C13": 78.0, "C22": 277, "C23": 101, "C33": 290, "C44": 99.3, "C55": 77.6, "C66": 106}}, "structure": {"cell": {"a": 5.498, "b": 6.606, "c": 5.171}, "sites": [["Mg", "4a", 0.0849, 0.1234, 0], ["Ge", "4a", 0.0736, 0.6258, 0.0078], ["N", "4a", 0.0598, 0.6066, 0.3673], ["N", "4a", 0.1006, 0.1439, 0.406]], "relaxed_in": "r²SCAN", "starting_structure": "a calculated one from the Materials Project"}, "ground_state": {"method": "r²SCAN", "program": "dft", "energy_above_hull_meV_per_atom": 0, "magnetic_order": "none"}, "notes_on_the_results": {"notes": ["The longitudinal e is largest in size along c, at +1.25 C/m². Of that, −0.49 comes from the electrons with the atoms held, and +1.74 from the atoms' shifts.", "A plate's most nearly longitudinal thickness vibration has a coupling k² of up to 6.1%, with the plate's normal along c. Along it, the static permittivity with the cell held is 9.4, and the stiffness against stretching is 290 GPa. A shear thickness vibration's k² is up to 7.8%, with the normal along (x, y, z) = (0.00, 0.57, 0.82).", "In a film that its substrate holds in the plane, the transverse coefficient e₃₁,f, which is the charge on its faces for a stretch in the plane, is up to 1.09 C/m² in size, with the film's normal along c. The harvesting figure e₃₁,f²/ε is up to 13.4 GPa, with the normal along c, where the film's relative permittivity is 10.0.", "In size, the largest longitudinal d is 6.1 pC/N, along c. The largest voltage coefficient g of a plate with electrodes on its faces, which is d over the free crystal's permittivity, both along its normal, is 64.5 mV m/N, along c. The largest shear coefficient of any cut is 8.2 pC/N in size, with the field along (x, y, z) = (0.00, 0.54, 0.84), and the shear in a plane that contains the field. The hydrostatic coefficient, which is the polarisation that an equal pressure on all sides gives, is 0.6 pC/N in size. For a field along the polar axis, in whichever sense gives the larger result, the least of the three principal strain coefficients is −3.8 pC/N.", "The remaining notes are on the crystal's structure and ground state.", "An estimate puts this formula's other structure higher. It rests on a stored DFT result in the DFT code's r²SCAN+rVV10, shifted by a fit to the scale of the DFT code's r²SCAN. Only the shift depends on a structure that a learned potential relaxed."]}, "run_times": {"this_property": ["r²SCAN DFPT Γ-point phonons, permittivity and Born charges with their ground state (16 atoms, 54 k-points, 360-point k-mesh for the field's response in a reduced basis): 4.0 min on 16 vCPUs (AMD EPYC).", "r²SCAN single point with Berry-phase polarisation, 7 runs (16 atoms, 100 k-points): 32 to 43 s each on 4 vCPUs (AMD EPYC), summing to 4.4 min.", "Together these used 81 vCPU-minutes."]}}